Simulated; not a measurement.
{"formula": "Y4RhSb", "space_group": "P2_1/m", "property": "optical response and colour of a metal", "method": {"name": "r²SCAN", "program": "dft", "known_error": "In our tests on 21 metals, its reflectance near 633 nm missed the measured one by 4 percentage points in the median, but by 19 to 28 in copper, TiN and AuAl₂, and in an earlier test by 38 in VN."}, "notes": ["The spectrum is that of independent particles, without local fields or spin–orbit coupling. The free electrons' damping isn't calculated, but taken as 0.1 eV. The transitions between bands are smeared by 0.1 eV, and their lifetimes, which would smooth peaks and dips, are left out.", "A reflectance is a flat surface's at normal incidence, and the colour is that of its mirror reflection in daylight. They and ε are means over polarisations. The film is free-standing and has that mean ε, and the sunlight is AM1.5G. The sphere is far smaller than the wavelength, and a value for a range is a mean over photon energy.", "The lowest plasmon is taken as the first energy at which ε₁ rises through zero with an ε₂ under 2, or under 5 if that zero is sharp. The strongest peak of energy loss can lie far higher. Over 8 eV ε₁ often grazes zero, so the plasmon can be many eV wide, and another zero could have counted. Its energy hasn't been tested against measurement."], "values": {"unscreened_plasma_energy_of_free_electrons_eV": 1.83, "least_unscreened_plasma_energy_over_polarisations_eV": 1.46, "polarisation_of_plasmon_and_onset": "in the direction in which the crystal conducts best", "lowest_plasmon_eV": 13.26, "interband_onset_eV": null, "reflectance_percent": {"450 nm": 43, "550 nm": 41, "633 nm": 43, "650 nm": 44}, "permittivity_at_633_nm": {"ε1": 2.2, "ε2": 13}, "interband_ε2": {"0.5 eV": 51, "0.75 eV": 37, "1 eV": 30, "1.25 eV": 24, "1.5 eV": 16, "2 eV": 13, "3 eV": 12, "5 eV": 7.5}, "colour_CIELAB": {"L*": 71, "a*": 2, "b*": -2, "C*": 2}, "sunlight_absorbed_by_an_opaque_piece_percent": 50, "daylight_through_a_10_nm_film_percent": 35, "width_of_hyperbolic_range_eV": 0.0, "absorption_of_a_small_sphere_in_water_um2_per_um3": {"400 to 700 nm": 17, "700 to 1350 nm": 7.3}, "mean_interband_ε2_from_800_to_2500_nm": 30}, "structure": {"cell": {"a": 6.147, "b": 6.604, "c": 8.575, "beta": 109.6}, "sites": [["Y", "2e", 0.0626, 0.25, 0.4009], ["Y", "2e", 0.1001, 0.25, 0.8882], ["Y", "4f", 0.4936, 0.5005, 0.2925], ["Rh", "2e", 0.7691, 0.25, 0.572], ["Sb", "2e", 0.6986, 0.25, 0.0452]], "relaxed_in": "r²SCAN", "starting_structure": "a calculated one from the Alexandria database"}, "ground_state": {"method": "r²SCAN", "program": "dft", "energy_above_hull_meV_per_atom": 78, "magnetic_order": "none"}, "notes_on_the_results": {"notes": ["The free electrons' plasma energy is 1.83 eV (2.0 at 6° from a, 2.0 along b and 1.5 nearly perpendicular to the ab plane). The plasmon is given for light polarised in the direction in which the crystal conducts best. That polarisation's ε₁ first rises through zero at 0.52 eV, but with an ε₂ of 53 that is too damped to count as a plasmon. The lowest zero that is sharp, or has little loss, is the plasmon at 13.26 eV.", "For light polarised in the direction in which the crystal conducts best, the ε₂ of the transitions between bands is already over 1 at 0.3 eV, the lowest energy that is looked at, so no onset is given. A clear window, in which it stays under 1 just above the plasmon, is looked for only where the plasmon lies under 5 eV.", "At 633 nm, by axis, ε is −0.09 + 16i nearly perpendicular to the bc plane, 1.2 + 11i along b and 5.6 + 11i at 6° from c. Depending on the polarisation, the reflectance runs from 38 to 50%, a contrast of 11 points by the unrounded values.", "The absorption of a small sphere of it in water has no strong, clear peak between 0.5 and 5 eV, but rises to 62 μm² per μm³ by 5 eV. The sphere's plasmon needs ε₁ near −3.5 and a small ε₂.", "From 2.83 eV to 4.27 eV, ε₁ is negative for one polarisation and positive for another, and that is the widest of several such stretches. But to count as hyperbolic it has to be larger in size than ε₂ in both, and no such range is 0.05 eV wide. Within that stretch it comes nearest at 4.12 eV, where ε is −1.2 + 8.2i nearly perpendicular to the bc plane and 1.2 + 8.5i along b."]}, "run_times": {"this_property": ["r²SCAN single point with independent-particle optics (12 atoms, 200 k-points, 100-point k-mesh for the optics, 217 bands, k·p interpolation between the k-points): 53 s on 16 vCPUs (AMD EPYC)."]}}